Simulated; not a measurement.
{"formula": "Cs2SrZn2Se4", "space_group": "C2/m", "property": "relaxed structure and formation energy", "method": {"name": "r²SCAN+rVV10", "program": "dft"}, "notes": ["A learned potential took the relaxation's first steps, and DFT finished it. No distortion of lower symmetry was looked for, except any that an order of spins or orbitals brings, so the crystal may be unstable against one.", "The hull is built from a list of measured and predicted phases of these elements, in the same method. Most of those were relaxed by a learned potential and then loosely by DFT, which in a few left the potential's cell as it was.", "A label such as Se1 counts that element's sites, in the structure's order.", "Our list of phases has no other structure of this formula, so none was compared.", "The gap in r²SCAN+rVV10 is typically 20 to 30% too narrow, by our tests."], "structure": {"cell": {"a": 16.332, "b": 4.241, "c": 8.42, "beta": 109.48}, "sites": [["Cs", "4i", 0.1308, 0, 0.5424], ["Sr", "2a", 0, 0, 0], ["Zn", "4i", 0.3285, 0, 0.0313], ["Se", "4i", 0.2056, 0, 0.1517], ["Se", "4i", 0.4713, 0, 0.236]], "relaxed_in": "r²SCAN+rVV10", "before_relaxation": {"source": "a calculated one from the Alexandria database", "space_group": "C2/m", "cell": {"a": 16.67, "b": 4.323, "c": 8.591, "beta": 109.73}, "sites": [["Cs", "4i", 0.1293, 0, 0.5472], ["Sr", "2a", 0, 0, 0], ["Zn", "4i", 0.3285, 0, 0.0309], ["Se", "4i", 0.206, 0, 0.1501], ["Se", "4i", 0.4715, 0, 0.2326]]}}, "values": {"formation_energy_eV_per_atom": -1.419, "energy_above_hull_meV_per_atom": 15, "cohesive_energy_eV_per_atom": 3.38, "band_gap_eV": 2.33, "gap_is_direct": true, "least_direct_gap_eV": 2.33, "density_g_per_cm3": 4.83, "volume_Å3_per_atom": 30.55, "magnetic_order": "none", "dimensions_of_bonding": 3, "is_polar": false, "nearest_neighbours_Å": {"Zn–Se": 2.39, "Sr–Se": 3.05, "Cs–Se": 3.58}, "neighbours": {"Cs": "7 Se at 3.58 to 3.87 Å", "Sr": "6 Se (4 at 3.05 and 2 at 3.17 Å) [SrSe₆ octahedron, angles 84 to 96°]", "Zn": "4 Se (1 at 2.39, 1 at 2.53 and 2 at 2.57 Å) [ZnSe₄ tetrahedron, angles 101 to 115°]", "Se1": "3 Zn (1 at 2.53 and 2 at 2.57 Å), 1 Sr at 3.17 Å and 3 Cs (2 at 3.70 and 1 at 3.87 Å)", "Se2": "1 Zn at 2.39 Å, 2 Sr at 3.05 Å and 4 Cs (2 at 3.58 and 2 at 3.67 Å)"}, "shortest_distances_of_other_pairs_Å": {"Zn–Zn": 3.23, "Sr–Zn": 3.59}, "lowest_mixture_of_other_formulas": [{"formula": "Cs2Zn3Se4", "space_group": "Ibam", "share_of_atoms": 0.5, "formation_energy_eV_per_atom": -1.108, "structure_is_by_analogy": true}, {"formula": "Cs2ZnSe2", "space_group": "Ibam", "share_of_atoms": 0.278, "formation_energy_eV_per_atom": -1.257, "structure_is_by_analogy": true}, {"formula": "SrSe", "space_group": "Fm-3m", "share_of_atoms": 0.222, "formation_energy_eV_per_atom": -2.388, "structure_is_from": "the Materials Project"}], "energy_above_that_mixture_meV_per_atom": 15}, "notes_on_the_results": {"notes": ["Through its 6 Se, Sr shares edges with 2 Sr and 4 Zn, and corners with 2 Zn. Through its 4 Se, Zn shares edges with 2 Sr and 2 Zn, and corners with 1 Sr and 2 Zn (Zn–Se–Zn 111°). That count leaves out Cs.", "The formation energy is relative to bcc Cs, fcc Sr (ferromagnetic in r²SCAN+rVV10, unlike the real metal; the moments lower that metal by about 8 meV per Sr atom), hcp Zn and trigonal Se.", "No moments survive from a start with parallel spins.", "The band gap is direct, at Γ."], "on_the_method": {"known_error": "On compounds with a large volume per atom in our tests, it missed measured formation enthalpies by 0.06 eV per atom and volumes by 1.7% on average. Its competing phases and elements may have used any of our builds. Put on one zero, their energies agreed within 0.13 meV per atom in nine of ten, but about one magnetic run in fifty ended in another state."}}, "run_times": {"relaxation_and_ground_state": ["The learned potential PET-MAD, first guess at the structure, which DFT may not use (9 atoms): 12 s on 4 vCPUs (AMD EPYC).", "r²SCAN+rVV10 single point (9 atoms, 36 k-points, spin-polarised): 38 s on 4 vCPUs (Intel Xeon).", "r²SCAN+rVV10 single point (9 atoms, 160 k-points): 16 s on 16 vCPUs (Intel Xeon).", "r²SCAN+rVV10 relaxation (9 atoms, 36 k-points, 5 steps): 12 s on 16 vCPUs (Intel Xeon).", "r²SCAN+rVV10 single point with band energies (9 atoms, 36 k-points, bands at 86 k-points): 15 s on 16 vCPUs (Intel Xeon).", "r²SCAN+rVV10 single point with band energies (9 atoms, 36 k-points, bands at 16 k-points): 7 s on 4 vCPUs (Intel Xeon).", "Together these used 15 vCPU-minutes."]}}